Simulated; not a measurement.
{"formula": "Rb3Ce2ThTe6", "space_group": "C2/m", "property": "altermagnetism and spin splitting", "method": {"name": "r²SCAN+rVV10", "program": "dft", "known_error": "Its classing of a given order agreed with a second analysis for all 137 antiferromagnets in our tests, so it is as sure as the calculated order and structure."}, "notes": ["These values belong to the calculated collinear order, which may well not be the real one, and another order would have others.", "The values leave out spin–orbit coupling.", "The remaining notes are on the crystal's structure and ground state.", "r²SCAN leaves the 4f electron of trivalent Ce at the Fermi level, which can make an insulator a metal. A partly filled 4f shell has several states in r²SCAN, and a calculation can end in one that is up to 0.1 eV per atom above the lowest.", "r²SCAN+rVV10 can give a metal moments that are too large, or that the real one lacks, and can choose the wrong order."], "caution": "The crystal's structure or ground state is in some doubt; see the notes after the results.", "structure": {"cell": {"a": 8.026, "b": 13.887, "c": 8.872, "beta": 107.54}, "sites": [["Rb", "2a", 0, 0, 0], ["Rb", "4g", 0, 0.3307, 0], ["Ce", "4h", 0, 0.1663, 0.5], ["Th", "2d", 0, 0.5, 0.5], ["Te", "4i", 0.2448, 0, 0.7112], ["Te", "8j", 0.2329, 0.3368, 0.7101]], "relaxed_in": "r²SCAN+rVV10", "starting_structure": "a calculated one from the Alexandria database"}, "values": {"is_altermagnet": false, "largest_spin_moment_within_a_sphere_μB": 1.2}, "ground_state": {"method": "r²SCAN+rVV10", "program": "dft", "energy_above_hull_meV_per_atom": 12, "magnetic_order": "antiferromagnetic", "kind_of_order_is_decided_in_this_method": false}, "notes_on_the_results": {"notes": ["In the calculated order, spins are parallel out to 8.02 Å, and opposed in all of the Ce–Ce pairs at 8.87 Å and in none at 9.26 Å. The real crystal's pattern can be another.", "It isn't an altermagnet, since a translation takes one spin's atoms to the other's, which makes the two spins' bands the same at every k-point. None of the orders that were searched is one.", "The remaining notes are on the crystal's structure and ground state.", "The magnetic order is undecided, since the lowest states are too close to rank with confidence.", "The ground state's Fermi level lies about 0.2 eV above a gap of about 0.5 eV, with 2 electrons between them for every 24 atoms."]}}